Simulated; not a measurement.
{"formula": "VWCrMn", "space_group": "F-43m", "property": "plasma frequency and Fermi velocity", "method": {"name": "r²SCAN", "program": "The DFT code and BoltzTraP2 26.3.1", "known_error": "In our tests on 28 metals, its plasma frequencies missed the measured ones by 13% in the median and were mostly too high, most of all in the magnets Fe and FeSn, at 1.7 and 2.6 times the measured."}, "notes": ["BoltzTraP2 interpolated the bands from 816 irreducible k-points. The sums over the Fermi surface are at 300 K, without spin–orbit coupling. The plasma frequency is Drude's, unscreened. All electrons are taken to have one mean free path λ, which isn't calculated. Correlations that make electrons heavier are left out.", "These are the figures of the magnetic order that is given, and can change much with that order.", "The remaining notes are on the crystal's structure and ground state.", "r²SCAN puts the magnetic metals Cr, Fe and Co too low in energy beside many of their compounds, so one that has been made can seem unstable, most of all where that element is among its competing phases.", "r²SCAN can give a metal moments that are too large, or that the real one lacks, and can choose the wrong order."], "values": {"plasma_frequency_eV": 4.85, "rms_fermi_velocity_1e5_m_per_s": 5.8, "resistivity_times_mean_free_path_1e-16_ohm_m2": 13.2, "spin_polarisation_of_current_percent": -18}, "structure": {"cell": {"a": 5.912}, "sites": [["V", "4a", 0, 0, 0], ["W", "4b", 0.5, 0.5, 0.5], ["Cr", "4c", 0.25, 0.25, 0.25], ["Mn", "4d", 0.75, 0.75, 0.75]], "relaxed_in": "r²SCAN", "starting_structure": "a calculated one from the Alexandria database"}, "ground_state": {"method": "r²SCAN", "program": "dft", "energy_above_hull_meV_per_atom": 137, "magnetic_order": "ferrimagnetic"}, "notes_on_the_results": {"notes": ["The mean plasma frequency is 3.10 eV for the majority spin and 3.73 eV for the minority spin, which add in squares. In these sums the two spins have 0.15 and 0.20 states per eV and atom, with root-mean-square velocities of 5.72 and 5.85 × 10⁵ m/s. With one relaxation time, the current's spin polarisation is 18%, in favour of the minority spin."]}, "run_times": {"this_property": ["r²SCAN single point with band energies, 6 runs (4 atoms, 16×16×16 k-mesh, spin-polarised): from 22 s (bands at 56 k-points) to 38 s (bands at 320 k-points) on 4 vCPUs (AMD EPYC), summing to 3.1 min.", "r²SCAN single point with band energies (4 atoms, 16×16×16 k-mesh, bands at 816 k-points, spin-polarised): 15 s on 16 vCPUs (AMD EPYC).", "BoltzTraP2, band interpolation and Boltzmann transport, 4 runs (4 atoms): from 22 s (9 bands, 56 irreducible k-points) to 32 s (10 bands, 816 irreducible k-points) on 4 vCPUs (AMD EPYC), summing to 1.8 min.", "Together these used 24 vCPU-minutes."]}}